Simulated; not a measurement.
{"formula": "AlN", "space_group": "P6_3mc", "property": "a dopant's or impurity's charge states, levels and formation energy", "of": {"defect": "Au on Al's site"}, "series": ["Guests on Al's site in AlN (P6_3mc)", "Au on Al's site in different crystals"], "results": {"r²SCAN": {"method": {"name": "r²SCAN supercell at one k-point, searched from several starting structures in PBEsol, corrected for its size, and set against HSE06's band edges, with the energies of the states that are stable or nearly so from a larger supercell of 156 atoms", "program": "VASP 6.6.1 for the supercells and the alignment of the band edges, and our DFT code for the host's permittivities, gap in HSE06 and competing phases, with our own scripts for the search, the relaxations and the size correction", "known_error": "As it's run here, against 33 measured levels of 4d and 5d metals on a site (21 in Si or Ge), this method was 0.18 eV off on average, or 14% of the gap (35% at worst), and mostly too high, where guessing mid-gap is 26% off. Any that it didn't find in the gap (5) count as at its edge. That passed our mark. The tests of the method as it's run here weren't blind: the calculation, and our rules for which values count, were refined after results on those cases had been seen, though nothing was fitted to them. Formation energies were checked only for 8 interstitial 3d metals in Si, and were 0.43 eV (16%) from measured ones on average, and mostly too low.", "formation_energies": "They are VASP's, all lowered by 0.04 eV, which is our DFT code's difference from it on single points at a charge of −1, each with its own elements. That is because VASP's PAW files here are lighter."}, "values": {"host_band_gap_in_HSE06_eV": 5.6, "stable_charges": [2, 1, 0, -1, -2], "transition_levels": [{"charges": "+2/+1", "above_valence_band_eV": 0.3, "below_conduction_band_eV": 5.3}, {"charges": "+1/0", "above_valence_band_eV": 1.42, "below_conduction_band_eV": 4.18}, {"charges": "0/-1", "above_valence_band_eV": 2.2, "below_conduction_band_eV": 3.4}, {"charges": "-1/-2", "above_valence_band_eV": 2.97, "below_conduction_band_eV": 2.63}], "formation_energy_with_fermi_level_at_valence_band_top_eV": {"+3": 5.24, "+2": 4.7, "+1": 5.0, "0": 6.42, "-1": 8.62, "-2": 11.59, "-3": 17.89, "-4": 23.66}, "formation_energy_with_fermi_level_in_mid_gap_eV": 5.82, "growth_for_these_energies": {"favours_the_defect": "most", "chemical_potentials_from_elements_at_0_K_eV": {"Au": 0.0, "Al": -2.23}, "in_equilibrium_with": ["elemental Au", "N₂ gas at 1000 K and 1 bar"]}, "unpaired_electrons": {"+2": 2, "+1": 3, "0": 2, "-1": 1, "-2": 0}, "capture_of_a_carrier": {"charge_before": -2, "captures": "hole", "zero_phonon_line_eV": 2.97, "relaxation_energy_eV": 0.55, "mean_phonon_energy_meV": 70, "huang_rhys_factor": null, "classical_barrier_to_nonradiative_capture_eV": 2.66, "emission_peak_if_radiative_eV": 2.42, "emission_width_at_300_K_eV": 0.49}}, "bader_charges": {"method": "Bader's partition of r²SCAN's density in our DFT code, on VASP's structures and spins, in units of e. They are usually much smaller than formal charges.", "by_the_cell's_charge": {"+2": {"guest": 0.81, "atom_that_it_replaces": 2.5, "nearest_neighbours": [{"element": "N", "count": 4, "mean_charge": -1.81, "in_the_perfect_crystal": -2.5}]}, "+1": {"guest": 0.67, "atom_that_it_replaces": 2.5, "nearest_neighbours": [{"element": "N", "count": 4, "mean_charge": -1.91, "in_the_perfect_crystal": -2.5}]}, "0": {"guest": 0.51, "atom_that_it_replaces": 2.5, "nearest_neighbours": [{"element": "N", "count": 4, "mean_charge": -2.05, "in_the_perfect_crystal": -2.5}]}, "−1": {"guest": 0.32, "atom_that_it_replaces": 2.5, "nearest_neighbours": [{"element": "N", "count": 4, "mean_charge": -2.18, "in_the_perfect_crystal": -2.5}]}, "−2": {"guest": 0.02, "atom_that_it_replaces": 2.5, "nearest_neighbours": [{"element": "N", "count": 4, "mean_charge": -2.28, "in_the_perfect_crystal": -2.5}]}}}, "second_code": {"method": "Our DFT code repeated the stable states in r²SCAN as single points on VASP's structures and spins, with its own PAW files and its own energies of the elements. It then searched each for a lower electronic state, with the spin free and the atoms held. The structures, the band edges, any change in a larger supercell and any hydrogen-like estimate are taken from the first calculation, so those aren't checked.", "levels_above_valence_band": {"(+2/+1)": {"VASP_eV": 0.3, "dft_eV": 0.31, "difference_as_percent_of_the_gap": 0.2}, "(+1/0)": {"VASP_eV": 1.42, "dft_eV": 1.41, "difference_as_percent_of_the_gap": 0.0}, "(0/−1)": {"VASP_eV": 2.2, "dft_eV": 2.19, "difference_as_percent_of_the_gap": -0.3}, "(−1/−2)": {"VASP_eV": 2.97, "dft_eV": 2.96, "difference_as_percent_of_the_gap": -0.1}}, "formation_energy_from_the_elements_in_mid_gap": {"VASP_eV": 8.09, "dft_eV": 8.04, "difference_as_percent": -0.5}, "search_by_charge": {"+2": "It found no state more than 0.05 eV lower.", "+1": "It found no state more than 0.05 eV lower.", "0": "It found no state more than 0.05 eV lower.", "−1": "It found no state more than 0.05 eV lower.", "−2": "It found no state more than 0.05 eV lower."}}, "g0w0": {"method": "Our DFT code ran G₀W₀ from r²SCAN, without spin–orbit coupling, on the host's own cell, with a k-mesh of 5×5×3, and on the defect's closed shells, with the supercell's 64 sites and one k-point. A closed shell's quasiparticle gives the level with the atoms held, and our own code corrects that for the cell's size, taking its charge as a point. VASP's energy of the relaxation that follows is added where an electron leaves, and subtracted where one arrives. A level that takes several electrons at once is the mean of its steps. These levels weren't converged in the cell's size or checked against measurements, and a d or f level can depend strongly on the functional from which G₀W₀ starts.", "host's_gap_eV": 6.4, "levels": {"(−1/−2)": {"r²SCAN's_level_as_percent_of_HSE06's_gap": 53, "G₀W₀'s_level_above_its_valence_band_eV": 3.14, "as_percent_of_its_gap": 49, "steps": [{"from_charge": -2, "to_charge": -1, "G₀W₀'s_level_with_the_atoms_held_eV": 2.57, "r²SCAN's_relaxation_energy_eV": 0.55, "change_in_a_larger_supercell_eV": 0.02}]}}}}, "HSE06": {"method": {"name": "HSE06 supercell at one k-point, with the atoms relaxed from where r²SCAN left them after a search in PBEsol, and corrected for its size, with r²SCAN's changes of energy in a larger supercell of 156 atoms", "program": "Our DFT code, after the semilocal runs in VASP 6.6.1, with our own scripts for the search, the relaxations and the size correction", "known_error": "As it's run here, against 33 measured levels of 4d and 5d metals on a site (21 in Si or Ge), this method was 0.12 eV off on average, or 10% of the gap (32% at worst), and mostly too high, where guessing mid-gap is 26% off. Any that it didn't find in the gap (6) count as at its edge. That passed our mark. The tests of the method as it's run here weren't blind: the calculation, and our rules for which values count, were refined after results on those cases had been seen, though nothing was fitted to them."}, "values": {"host_band_gap_eV": 5.6, "stable_charges": [1, 0, -1, -2], "transition_levels": [{"charges": "+1/0", "above_valence_band_eV": 1.17, "below_conduction_band_eV": 4.43}, {"charges": "0/-1", "above_valence_band_eV": 1.94, "below_conduction_band_eV": 3.65}, {"charges": "-1/-2", "above_valence_band_eV": 2.76, "below_conduction_band_eV": 2.84}], "capture_of_a_carrier": {"charge_before": -1, "captures": "electron", "zero_phonon_line_eV": 2.84, "relaxation_energy_eV": 0.72, "mean_phonon_energy_meV": 74, "huang_rhys_factor": 9.7, "classical_barrier_to_nonradiative_capture_eV": 1.57, "emission_peak_if_radiative_eV": 2.12, "emission_width_at_300_K_eV": 0.57}}}, "DD-RSH-CAM": {"method": {"name": "DD-RSH-CAM supercell at one k-point, with the atoms relaxed from where r²SCAN left them after a search in PBEsol, and corrected for its size, with r²SCAN's changes of energy in a larger supercell of 156 atoms", "program": "Our DFT code, after the semilocal runs in VASP 6.6.1, with our own scripts for the search, the relaxations and the size correction", "known_error": "As it's run here, against 31 measured levels of 4d and 5d metals on a site (21 in Si or Ge), this method was 0.17 eV off on average, or 13% of the gap (32% at worst), and mostly too high, where guessing mid-gap is 25% off. Any that it didn't find in the gap (6) count as at its edge. That passed our mark. It gave no value for 2 more. The tests of the method as it's run here weren't blind: the calculation, and our rules for which values count, were refined after results on those cases had been seen, though nothing was fitted to them."}, "values": {"host_band_gap_eV": 6.4, "stable_charges": [2, 1, 0, -1, -2], "transition_levels": [{"charges": "+2/+1", "above_valence_band_eV": 0.36, "below_conduction_band_eV": 6.04}, {"charges": "+1/0", "above_valence_band_eV": 1.79, "below_conduction_band_eV": 4.61}, {"charges": "0/-1", "above_valence_band_eV": 2.51, "below_conduction_band_eV": 3.89}, {"charges": "-1/-2", "above_valence_band_eV": 3.3, "below_conduction_band_eV": 3.1}], "capture_of_a_carrier": {"charge_before": -2, "captures": "hole", "zero_phonon_line_eV": 3.3, "relaxation_energy_eV": 0.64, "mean_phonon_energy_meV": 73, "huang_rhys_factor": 8.8, "classical_barrier_to_nonradiative_capture_eV": 2.75, "emission_peak_if_radiative_eV": 2.66, "emission_width_at_300_K_eV": 0.54}}}}, "agreement": "The functionals r²SCAN, HSE06 and DD-RSH-CAM agree that this defect can turn positive (a donor level) or negative (an acceptor level), but not on its charges: in r²SCAN and DD-RSH-CAM it is stable at a charge of +2, +1, 0, −1 and −2; in HSE06 at +1, 0, −1 and −2. A level counts here however deep it is, and needn't dope the crystal. Of the levels that can be compared, (+1/0) differs most: r²SCAN, HSE06 and DD-RSH-CAM put it 25%, 21% and 28% of the way up their gaps, and differ by 7% of the gap. These results aren't independent: the hybrids start from r²SCAN's structures and spins, or from each other's, and try no other charge, and r²SCAN takes HSE06's band edges.", "formation_energy_from_the_elements_in_mid_gap": {"about": "The guest comes from its element at 0 K, and any atom that it replaces returns to its own, so no compound limits their chemical potentials. The Fermi level is in the middle of HSE06's gap, and each method has its own lowest charge there. The elements have r²SCAN's structures and magnetic orders in each method, but for weak moments and moves worth under 0.05 eV, and any change that r²SCAN found in a larger supercell is added in each. Unless it's noted otherwise, the r²SCAN and rev-vdW-DF2 values are VASP's, shifted by our DFT code's difference from it on single points in r²SCAN. The HSE06 value comes from the same code and supercells as its levels, with no dispersion forces. The rev-vdW-DF2 value comes from single points in VASP on r²SCAN's structures and spins, at each charge within 0.5 eV of the lowest in r²SCAN. HSE06's and rev-vdW-DF2's formation energies haven't been checked against measurements. The charge in mid-gap is −1 in r²SCAN, −2 in HSE06, −1 in rev-vdW-DF2.", "r²SCAN": {"program": "VASP, shifted towards our DFT code", "charge": -1, "energy_eV": 8.04}, "HSE06": {"program": "our DFT code", "charge": -2, "energy_eV": 7.94, "by_charge_with_fermi_level_at_valence_band_top_eV": {"+1": 7.66, "0": 8.83, "−1": 10.78, "−2": 13.53}}, "rev-vdW-DF2": {"program": "VASP, shifted towards our DFT code", "charge": -1, "energy_eV": 7.73}, "agreement": {"on_the_sign": "they agree", "spread_eV": 0.31, "spread_as_percent_of_the_mean_size": 4}}, "explaining_quantities": {"about": "These are for the first supercell, and the charges that came out stable, except those whose energy is only an estimate. Each functional relaxes from the last one's structure, and stops once it's predicted to gain under 8 meV more (16 in r²SCAN, after its first step), so distances may be a few hundredths of an Å off its own minimum, or still the last one's. One k-point can split bonds that should be equal, by as much as 6% for a soft centre in a narrow gap, and so a splitting of that size doesn't show a real distortion. A guest's move off its site may be false too. Orbitals are Kohn–Sham ones at the supercell's one k-point, which misses the band edges, and count from that functional's own valence-band top with no correction for the cell's charge, so they aren't transition levels. The nearest atoms needn't all be bonded.", "host_band_edges_on_r²SCAN's_structure_with_the_mean_potentials_aligned": {"r²SCAN": {"valence_band_top_eV": 0.0, "conduction_band_bottom_eV": 4.91}, "HSE06": {"valence_band_top_eV": -0.65, "conduction_band_bottom_eV": 4.95}}, "host_static_permittivity_in_r²SCAN_principal_values": [7.8, 7.8, 9.2], "r²SCAN": {"moments_and_shares": "within VASP's atomic spheres", "nearest_atoms_of_the_replaced_atom_Å": {"N": [1.89, 1.89, 1.89, 1.9]}, "by_charge": {"+2": {"nearest_atoms_Å": {"N": [2.06, 2.1, 2.1, 2.1]}, "guest_off_its_site_Å": 0.07, "largest_move_of_a_host_atom_Å": 0.23, "the_cell's_moment_μB": 2, "moment_on_the_guest_μB": 0.46, "highest_filled_orbital": {"eV": -0.14, "percent_on_the_guest": 26}, "lowest_empty_orbital": {"eV": 0.33, "percent_on_the_guest": 36}}, "+1": {"nearest_atoms_Å": {"N": [2.12, 2.12, 2.13, 2.13]}, "guest_off_its_site_Å": 0.01, "largest_move_of_a_host_atom_Å": 0.24, "the_cell's_moment_μB": 3, "moment_on_the_guest_μB": 0.76, "highest_filled_orbital": {"eV": 0.19, "percent_on_the_guest": 32}, "lowest_empty_orbital": {"eV": 1.05, "percent_on_the_guest": 40}}, "0": {"nearest_atoms_Å": {"N": [2.12, 2.16, 2.18, 2.19]}, "guest_off_its_site_Å": 0.12, "largest_move_of_a_host_atom_Å": 0.34, "the_cell's_moment_μB": 2, "moment_on_the_guest_μB": 0.57, "highest_filled_orbital": {"eV": 0.9, "percent_on_the_guest": 42}, "lowest_empty_orbital": {"eV": 1.42, "percent_on_the_guest": 42}}, "-1": {"nearest_atoms_Å": {"N": [2.17, 2.19, 2.21, 2.26]}, "guest_off_its_site_Å": 0.08, "largest_move_of_a_host_atom_Å": 0.36, "the_cell's_moment_μB": 1, "moment_on_the_guest_μB": 0.35, "highest_filled_orbital": {"eV": 1.36, "percent_on_the_guest": 43}, "lowest_empty_orbital": {"eV": 1.77, "percent_on_the_guest": 49}}, "-2": {"nearest_atoms_Å": {"N": [2.21, 2.28, 2.28, 2.31]}, "guest_off_its_site_Å": 0.22, "largest_move_of_a_host_atom_Å": 0.52, "the_cell's_moment_μB": 0, "highest_filled_orbital": {"eV": 1.58, "percent_on_the_guest": 47}, "lowest_empty_orbital": {"eV": 5.37, "percent_on_the_guest": 23}}}}, "HSE06": {"moments_and_shares": "Hirshfeld's and Voronoi's, in our DFT code", "nearest_atoms_of_the_replaced_atom_Å": {"N": [1.89, 1.89, 1.89, 1.9]}, "by_charge": {"+1": {"nearest_atoms_Å": {"N": [2.1, 2.1, 2.1, 2.11]}, "guest_off_its_site_Å": 0.01, "largest_move_of_a_host_atom_Å": 0.21, "the_cell's_moment_μB": 3, "moment_on_the_guest_μB": 0.86, "highest_filled_orbital": {"eV": 0.1, "percent_on_the_guest": 21}, "lowest_empty_orbital": {"eV": 1.82, "percent_on_the_guest": 29}}, "0": {"nearest_atoms_Å": {"N": [2.1, 2.13, 2.16, 2.17]}, "guest_off_its_site_Å": 0.11, "largest_move_of_a_host_atom_Å": 0.32, "the_cell's_moment_μB": 2, "moment_on_the_guest_μB": 0.65, "highest_filled_orbital": {"eV": 0.87, "percent_on_the_guest": 28}, "lowest_empty_orbital": {"eV": 2.23, "percent_on_the_guest": 31}}, "-1": {"nearest_atoms_Å": {"N": [2.15, 2.17, 2.19, 2.23]}, "guest_off_its_site_Å": 0.05, "largest_move_of_a_host_atom_Å": 0.33, "the_cell's_moment_μB": 1, "moment_on_the_guest_μB": 0.4, "highest_filled_orbital": {"eV": 1.34, "percent_on_the_guest": 29}, "lowest_empty_orbital": {"eV": 2.66, "percent_on_the_guest": 39}}, "-2": {"nearest_atoms_Å": {"N": [2.2, 2.25, 2.26, 2.28]}, "guest_off_its_site_Å": 0.19, "largest_move_of_a_host_atom_Å": 0.49, "the_cell's_moment_μB": 0, "highest_filled_orbital": {"eV": 1.58, "percent_on_the_guest": 34}, "lowest_empty_orbital": {"eV": 6.24, "percent_on_the_guest": 12}}}}, "DD-RSH-CAM": {"moments_and_shares": "Hirshfeld's and Voronoi's, in our DFT code", "nearest_atoms_of_the_replaced_atom_Å": {"N": [1.89, 1.89, 1.89, 1.9]}, "by_charge": {"+2": {"nearest_atoms_Å": {"N": [2.03, 2.11, 2.11, 2.11]}, "guest_off_its_site_Å": 0.08, "largest_move_of_a_host_atom_Å": 0.25, "the_cell's_moment_μB": 2, "moment_on_the_guest_μB": 0.4, "highest_filled_orbital": {"eV": -0.33, "percent_on_the_guest": 0}, "lowest_empty_orbital": {"eV": 2.08, "percent_on_the_guest": 30}}, "+1": {"nearest_atoms_Å": {"N": [2.13, 2.13, 2.13, 2.13]}, "guest_off_its_site_Å": 0.01, "largest_move_of_a_host_atom_Å": 0.24, "the_cell's_moment_μB": 3, "moment_on_the_guest_μB": 0.76, "highest_filled_orbital": {"eV": -0.03, "percent_on_the_guest": 18}, "lowest_empty_orbital": {"eV": 2.96, "percent_on_the_guest": 26}}, "0": {"nearest_atoms_Å": {"N": [2.12, 2.14, 2.18, 2.18]}, "guest_off_its_site_Å": 0.11, "largest_move_of_a_host_atom_Å": 0.34, "the_cell's_moment_μB": 2, "moment_on_the_guest_μB": 0.59, "highest_filled_orbital": {"eV": 0.95, "percent_on_the_guest": 25}, "lowest_empty_orbital": {"eV": 3.32, "percent_on_the_guest": 29}}, "-1": {"nearest_atoms_Å": {"N": [2.16, 2.17, 2.19, 2.23]}, "guest_off_its_site_Å": 0.06, "largest_move_of_a_host_atom_Å": 0.33, "the_cell's_moment_μB": 1, "moment_on_the_guest_μB": 0.39, "highest_filled_orbital": {"eV": 1.34, "percent_on_the_guest": 27}, "lowest_empty_orbital": {"eV": 3.72, "percent_on_the_guest": 38}}, "-2": {"nearest_atoms_Å": {"N": [2.21, 2.26, 2.26, 2.29]}, "guest_off_its_site_Å": 0.18, "largest_move_of_a_host_atom_Å": 0.49, "the_cell's_moment_μB": 0, "highest_filled_orbital": {"eV": 1.56, "percent_on_the_guest": 30}, "lowest_empty_orbital": {"eV": 7.17, "percent_on_the_guest": 10}}}}}, "structure": {"host": {"relaxed_in": "r²SCAN", "relaxed_by": "our DFT code", "cell": {"a": 3.107, "c": 4.979}, "sites": [["Al", "2b", "1/3", "2/3", 0], ["N", "2b", "1/3", "2/3", 0.3816]], "starting_structure": "a measured one from the Crystallography Open Database"}, "defect_in_r²SCAN": {"supercell_vectors_Å": [[7.768, 2.691, -4.979], [-1.554, 8.072, -4.979], [7.768, 2.691, 4.979]], "the_16_nearest_atoms_from_the_guest_by_charge_Å": {"+2": [["N", 0.0, 0.0, 2.06], ["N", 0.01, 2.02, -0.56], ["N", -1.75, -1.02, -0.56], ["N", 1.75, -1.01, -0.56], ["N", 0.0, 0.0, -2.92], ["Al", 0.0, 1.84, -2.48], ["Al", -1.59, -0.92, -2.48], ["Al", 1.6, -0.92, -2.48], ["Al", -1.61, 2.74, 0.1], ["Al", -3.18, 0.02, 0.1], ["Al", 0.0, 1.86, 2.59], ["Al", -1.61, -0.94, 2.59], ["Al", 1.63, 2.74, 0.1], ["Al", -1.56, -2.78, 0.1], ["Al", 1.62, -0.94, 2.59], ["Al", 3.19, 0.02, 0.1]], "+1": [["N", -1.74, -1.01, -0.68], ["N", 0.0, 2.01, -0.68], ["N", 1.74, -1.01, -0.68], ["N", 0.0, 0.0, 2.13], ["N", 0.0, 0.0, -3.07], ["Al", 0.0, 1.85, 2.53], ["Al", -1.6, -0.92, 2.53], ["Al", 1.6, -0.93, 2.53], ["Al", -1.58, -0.91, -2.57], ["Al", 0.0, 1.82, -2.57], ["Al", 1.58, -0.91, -2.57], ["Al", 1.6, 2.73, 0.01], ["Al", -1.6, 2.73, 0.01], ["Al", -1.56, -2.75, 0.01], ["Al", -3.17, 0.02, 0.01], ["Al", 3.17, 0.02, 0.01]], "0": [["N", 1.73, -1.06, -0.63], ["N", -0.15, 2.06, -0.62], ["N", -1.86, -0.96, -0.61], ["N", -0.11, 0.01, 2.19], ["N", -0.1, 0.01, -3.01], ["Al", 1.49, -0.91, -2.48], ["Al", 3.06, 0.01, 0.05], ["Al", -0.12, 1.84, -2.48], ["Al", 1.46, 2.73, 0.05], ["Al", 1.48, -0.9, 2.56], ["Al", 1.49, -2.74, 0.05], ["Al", -1.68, -0.88, -2.48], ["Al", -0.11, 1.85, 2.57], ["Al", -1.66, -2.7, 0.06], ["Al", -1.7, -0.89, 2.57], ["Al", -1.71, 2.76, 0.06]], "-1": [["N", -0.07, 0.0, 2.17], ["N", 1.77, -1.08, -0.69], ["N", -0.1, 2.1, -0.68], ["N", -1.89, -1.03, -0.68], ["N", -0.07, 0.0, -3.07], ["Al", 3.07, -0.01, 0.0], ["Al", 1.51, -0.92, 2.52], ["Al", 1.51, -0.92, -2.52], ["Al", 1.48, 2.71, 0.0], ["Al", -0.08, 1.82, -2.51], ["Al", -0.08, 1.82, 2.51], ["Al", 1.5, -2.73, 0.0], ["Al", -1.66, -0.91, -2.5], ["Al", -1.65, -0.91, 2.51], ["Al", -1.64, -2.7, -0.01], ["Al", -1.65, 2.73, 0.0]], "-2": [["N", -0.04, -0.03, 2.21], ["N", -0.05, 2.07, -0.95], ["N", 1.77, -1.07, -0.95], ["N", -1.83, -1.04, -0.94], ["Al", -0.04, 1.79, 2.32], ["Al", 1.54, -0.93, 2.32], ["Al", -1.62, -0.93, 2.32], ["Al", 1.5, 2.66, -0.22], ["Al", 3.07, -0.03, -0.22], ["Al", 1.53, -2.71, -0.22], ["Al", -1.59, 2.69, -0.23], ["Al", -1.59, -2.69, -0.22], ["Al", -3.15, -0.03, -0.23], ["Al", -0.04, 1.78, -2.75], ["Al", 1.52, -0.92, -2.75], ["Al", -1.6, -0.91, -2.74]]}}}, "notes": {"on all the methods": ["Charges from +4 to −4 were calculated, in a supercell of 64 atoms whose images lie 9.6 Å apart. There, at one mean-value k-point, away from Γ, VASP relaxed 63 defect structures with PBEsol, and then, with r²SCAN, the best at each charge that the defect held. A relaxation stops, often at its first step in the second functional, once it is predicted to gain under 4 meV more in the first or 8 meV in the second (16 after its first step), and that gain is counted. One that runs out of steps may have up to 50 meV left. The size correction (after Kumagai and Oba) uses a static permittivity of 7.8 to 9.2 by axis. Of the structures in PBEsol, 20 began from random distortions, at charges of +2, +1, 0, −1 and −2. Where PBEsol left other forms near the best there, the lowest few were relaxed in r²SCAN too. Last, four in PBEsol began from the best structure of a nearby charge. That stage found no clearly lower state that is counted.", "An electron that might trap itself beside it wasn't sought.", "Only the nearest neighbours are listed, so longer bonds may be left out.", "Every value leaves out spin–orbit coupling, which in r²SCAN hardly changes the host's gap. It is strong in the 5d shell of Au, so any level or spin that involves that shell is less sure.", "The host was relaxed with its symmetry kept. On a coarser k-mesh that both codes took, VASP's gap with the supercell's PAW files differs from our DFT code's in HSE06 by −0.013 eV (−0.2%), and in DD-RSH-CAM by −0.056 eV (−0.9%). The conduction-band bottom is set by our DFT code's gap, so depths below it from VASP's cells would change by as much against VASP's own.", "DD-RSH-CAM's share of exact exchange comes from the electronic permittivity in r²SCAN, and wasn't made self-consistent. Fitted to the screening in the random-phase approximation on r²SCAN's bands, its inverse range is 1.43 Å⁻¹.", "The search can still miss a lower structure. In 91 settled defects of a random sample, twelve further random starting structures at each charge that they held lowered the least energy at some Fermi level by over 0.1 eV in 11, in r²SCAN's first supercell. The median of those falls was 0.4 eV (17% of the gap), and the largest 1.9 eV. Counting unstable charges too, 27 of 424 states fell by over 0.1 eV. This record's values include no such further random structures.", "To scale any error here, 0.1 eV is 1.8% of this crystal's gap in HSE06. The tests and other runs of ours that the methods' notes cite mostly used earlier builds of the programs."], "on r²SCAN": ["Aligned by the mean electrostatic potential, HSE06's valence-band top lies 0.65 eV below r²SCAN's, and its conduction-band bottom 0.04 eV above r²SCAN's, whose gap is 4.91 eV with the supercell's settings. Unless it is said below, a deep level stays put while those edges move, so its depth changes by that edge's shift.", "With r²SCAN, VASP also relaxed the states that are stable or nearly so in a larger supercell, of 156 atoms whose images lie 12.3 Å apart, and corrected them likewise. That changed their energies by −0.09 eV at +2, −0.02 eV at +1, +0.02 eV at 0, −0.01 eV at −1 and +0.01 eV at −2. The results include those changes, while the structures and the relaxation that follows a capture are the first cell's. Any other charge takes the change of the nearest one that was repeated. Counting from the valence-band top, the first cell alone gave (+2/+1) at 0.23 eV; (+1/0) at 1.38 eV; (0/−1) at 2.23 eV; (−1/−2) at 2.95 eV.", "At a charge of 0, with two unpaired electrons and 68% of the atoms' spin on one Au and two N, it has 4 N at 2.12 to 2.19 Å, where Al had 4 N at 1.89 Å. At a charge of −1, with one unpaired electron and 69% of the atoms' spin on one Au and one N, it has 4 N at 2.17 to 2.26 Å, where Al had 4 N at 1.89 Å. At a charge of +1, with three unpaired electrons and 74% of the atoms' spin on one Au and three N, it has 4 N at 2.13 Å, where Al had 4 N at 1.89 Å. At a charge of +2, with two unpaired electrons and 82% of the atoms' spin on one Au and three N, it has 4 N at 2.06 to 2.10 Å, where Al had 4 N at 1.89 Å. At a charge of −2, it has 4 N at 2.21 to 2.31 Å, where Al had 4 N at 1.89 Å.", "At a charge of −2 the defect can capture a hole from the valence-band top, which frees 2.97 eV. The atoms then move, by 3.2 amu^½ Å in mass-weighted distance, and give 0.55 eV to phonons, so the emission peaks at 2.42 eV. Of that relaxation, 0.24 eV is the correction for the cell's size, mostly for the ions' polarisation beyond it. The motion and its forces are only those within the cell. By the forces that set off that motion, the phonons' mean energy is 70 meV. That makes the band 0.46 eV wide at half its height in the cold, and 0.49 eV at 300 K. The two states' parabolas cross 2.7 eV up, which is the classical barrier to capture without light. Any error in HSE06's gap passes into these energies. Stiff modes rule the phonons' mean energy, and far softer ones the atoms' motion, so that Huang–Rhys factor can't be trusted. This isn't the light of a transition within Au's own d or f shells, which wasn't calculated. In our tests of an earlier version of this method in GaN, emission peaks were 0.15 to 0.9 eV too low, or 4 to 26% of its gap.", "Where Au has a partly filled d or f shell, its levels are less sure, since r²SCAN misplaces such a shell.", "These numbers aren't settled, and are only for information. With the Fermi level at the valence-band top, the formation energy came out at 6.32 eV at a charge of +4.", "N₂ is taken as no richer than at 1000 K and 1 bar, and all else is at 0 K.", "At a charge of +3, where it isn't stable, the last carriers may be the band's own, which only so small a cell holds near the defect. The size correction reaches 2.8 eV in the first supercell, so the energy at a charge of +3, −3 and −4 is less sure. The level (+2/+1) lies inside r²SCAN's own valence band, and would leave the gap if it moved with that edge to HSE06's. HSE06 often makes so wide a gap too narrow, by a few tenths of an eV or, in the widest, by over 2 eV, so levels may lie further from one edge or both than is given, and one just inside the true gap may be missed. The edges' error also passes into the formation energies of charged states, and of those with a shallow or localised carrier.", "The chemical potentials rest on energies at 0 K in r²SCAN, by our DFT code, of the elements, the host and any competing phases, each relaxed within its symmetry and searched for lower magnetic states in small cells. Those phases were picked from lists of known and predicted crystals by earlier calculations and learned potentials' estimates, so one may have been missed. Unmeasured cells that seem to be only the host with a little of the guest weren't counted."], "on HSE06": ["Our DFT code then relaxed the perfect cell and nine of the defect's structures in HSE06, on the same lattice. The perfect cell's atoms hardly moved. The valence-band top and the gap of 5.60 eV are HSE06's by our DFT code for the crystal's own cell, whose atoms were relaxed likewise, but on a k-mesh and with its symmetry kept. That hardly changed the gap.", "At each structure's end our DFT code searched for a lower electronic state, with the net spin free. The atoms were held in that search, so it can miss a state that is lower only once they have moved. For the states that count it found none more than 0.03 eV lower.", "With r²SCAN, VASP also relaxed the states that are stable or nearly so in a larger supercell, of 156 atoms whose images lie 12.3 Å apart, and corrected them likewise. That changed their energies by −0.09 eV at +2, −0.02 eV at +1, +0.02 eV at 0, −0.01 eV at −1 and +0.01 eV at −2. HSE06 wasn't run in that cell, and its energies at those charges are given the same changes. Any other charge takes the change of the nearest one that was repeated.", "As the Fermi level rises through the gap, the defect's charge goes from +1 to 0, then −1, then −2. (+1/0) lies 1.17 eV above the valence-band top and 4.43 eV below the conduction-band bottom. (0/−1) lies 1.94 eV above the valence-band top and 3.65 eV below the conduction-band bottom. (−1/−2) lies 2.76 eV above the valence-band top and 2.84 eV below the conduction-band bottom.", "Counting from the valence-band top, the study from r²SCAN's energies, in the same gap, has (+2/+1) at 0.30 eV; (+1/0) at 1.42 eV; (0/−1) at 2.20 eV; (−1/−2) at 2.97 eV.", "At a charge of 0, with two unpaired electrons and 63% of the atoms' spin on one Au and two N, it has 4 N at 2.10 to 2.17 Å, where Al had 4 N at 1.89 Å. At a charge of +1, with three unpaired electrons and 80% of the atoms' spin on one Au and four N, it has 4 N at 2.10 Å, where Al had 4 N at 1.89 Å. At a charge of −1, with one unpaired electron and 64% of the atoms' spin on one Au and one N, it has 4 N at 2.15 to 2.23 Å, where Al had 4 N at 1.89 Å. At a charge of −2, it has 4 N at 2.20 to 2.28 Å, where Al had 4 N at 1.89 Å.", "The defect's own relaxation in HSE06 gained 0.09 eV at +4, 0.05 eV at +3, 0.03 eV at +2, 0.01 eV at +1, 0.01 eV at 0, 0.01 eV at −1, 0.01 eV at −2, 0.01 eV at −3 and 0.01 eV at −4.", "At a charge of −1 the defect can capture an electron from the conduction-band bottom, which frees 2.84 eV. The atoms then move, by 2.9 amu^½ Å in mass-weighted distance, and give 0.72 eV to phonons, so the emission peaks at 2.12 eV. Of that relaxation, 0.26 eV is the correction for the cell's size, mostly for the ions' polarisation beyond it. The motion and its forces are only those within the cell. By the forces that set off that motion, the phonons' mean energy is 74 meV, and so the Huang–Rhys factor is 9.7. That makes the band 0.54 eV wide at half its height in the cold, and 0.57 eV at 300 K. The two states' parabolas cross 1.6 eV up, which is the classical barrier to capture without light. Any error in HSE06's gap passes into these energies. Stiff modes rule the phonons' mean energy, so the Huang–Rhys factor is a lower bound. This isn't the light of a transition within Au's own d or f shells, which wasn't calculated. This hybrid's light, as it's calculated here, wasn't checked against measurement.", "Where Au has a partly filled d or f shell, its levels are less sure, since its starting structures and spins come from semilocal functionals, and a hybrid too can misplace such a shell.", "HSE06 often makes so wide a gap too narrow, by a few tenths of an eV or, in the widest, by over 2 eV, so levels may lie further from one edge or both than is given, and one just inside the true gap may be missed.", "The search can miss holes that are trapped on separate anions, and the hybrid was given a further start for them only where its notes say so, on one choice of atoms. So a state with several holes may lie lower than any here, by some tenths of an eV or more, which would move or add levels on the valence band's side."], "on DD-RSH-CAM": ["Our DFT code then relaxed the perfect cell and nine of the defect's structures in DD-RSH-CAM, on the same lattice. The perfect cell's atoms hardly moved. The valence-band top and the gap of 6.40 eV are DD-RSH-CAM's by our DFT code for the crystal's own cell, whose atoms were relaxed likewise, but on a k-mesh and with its symmetry kept. That hardly changed the gap. DD-RSH-CAM's share of exact exchange falls from 100% at short range to 24% at long range, which is the inverse of the crystal's electronic permittivity, and is half way between at 0.3 Å.", "At each structure's end our DFT code searched for a lower electronic state, with the net spin free. The atoms were held in that search, so it can miss a state that is lower only once they have moved. For the states that count it found none more than 0.03 eV lower.", "With r²SCAN, VASP also relaxed the states that are stable or nearly so in a larger supercell, of 156 atoms whose images lie 12.3 Å apart, and corrected them likewise. That changed their energies by −0.09 eV at +2, −0.02 eV at +1, +0.02 eV at 0, −0.01 eV at −1 and +0.01 eV at −2. DD-RSH-CAM wasn't run in that cell, and its energies at those charges are given the same changes. Any other charge takes the change of the nearest one that was repeated.", "As the Fermi level rises through the gap, the defect's charge goes from +2 to +1, then 0, then −1, then −2. (+2/+1) lies 0.36 eV above the valence-band top and 6.04 eV below the conduction-band bottom. (+1/0) lies 1.79 eV above the valence-band top and 4.61 eV below the conduction-band bottom. (0/−1) lies 2.51 eV above the valence-band top and 3.89 eV below the conduction-band bottom. (−1/−2) lies 3.30 eV above the valence-band top and 3.10 eV below the conduction-band bottom.", "Counting from the valence-band top, the study from r²SCAN's energies, in HSE06's gap of 5.6 eV, has (+2/+1) at 0.30 eV; (+1/0) at 1.42 eV; (0/−1) at 2.20 eV; (−1/−2) at 2.97 eV. That puts (+2/+1) 5.30 eV, (+1/0) 4.18 eV, (0/−1) 3.40 eV and (−1/−2) 2.63 eV below HSE06's conduction-band bottom.", "At a charge of 0, with two unpaired electrons and 78% of the atoms' spin on one Au and three N, it has 4 N at 2.12 to 2.18 Å, where Al had 4 N at 1.89 Å. At a charge of +1, with three unpaired electrons and 81% of the atoms' spin on one Au and four N, it has 4 N at 2.13 Å, where Al had 4 N at 1.89 Å. At a charge of −1, with one unpaired electron and 67% of the atoms' spin on one Au and one N, it has 4 N at 2.16 to 2.23 Å, where Al had 4 N at 1.89 Å. At a charge of +2, with two unpaired electrons and 78% of the atoms' spin on three N and one Au, it has 4 N at 2.03 to 2.11 Å, where Al had 4 N at 1.89 Å. At a charge of −2, it has 4 N at 2.21 to 2.29 Å, where Al had 4 N at 1.89 Å.", "At a charge of −4 it can rearrange, but the best such structure that was found misses being stable by 0.70 eV where it comes nearest: it has 4 N at 2.32 to 2.75 Å and 3 Al at 2.65 to 2.68 Å, where Al had 4 N at 1.89 Å, and lies 0.4 Å off the site, and one N atom has moved 1.2 Å away from the defect's site.", "The defect's own relaxation in DD-RSH-CAM gained 0.12 eV at +4, 0.07 eV at +3, 0.02 eV at +2, 0.00 eV at +1, 0.01 eV at 0, 0.01 eV at −1, 0.01 eV at −2, 0.02 eV at −3 and 0.02 eV at −4.", "At a charge of −2 the defect can capture a hole from the valence-band top, which frees 3.30 eV. The atoms then move, by 2.8 amu^½ Å in mass-weighted distance, and give 0.64 eV to phonons, so the emission peaks at 2.66 eV. Of that relaxation, 0.25 eV is the correction for the cell's size, mostly for the ions' polarisation beyond it. The motion and its forces are only those within the cell. By the forces that set off that motion, the phonons' mean energy is 73 meV, and so the Huang–Rhys factor is 8.8. That makes the band 0.51 eV wide at half its height in the cold, and 0.54 eV at 300 K. The two states' parabolas cross 2.8 eV up, which is the classical barrier to capture without light. Any error in DD-RSH-CAM's gap passes into these energies. Stiff modes rule the phonons' mean energy, so the Huang–Rhys factor is a lower bound. This isn't the light of a transition within Au's own d or f shells, which wasn't calculated. This hybrid's light, as it's calculated here, wasn't checked against measurement.", "Where Au has a partly filled d or f shell, its levels are less sure, since its starting structures and spins come from semilocal functionals, and a hybrid too can misplace such a shell.", "The search can miss holes that are trapped on separate anions, and the hybrid was given a further start for them only where its notes say so, on one choice of atoms. So a state with several holes may lie lower than any here, by some tenths of an eV or more, which would move or add levels on the valence band's side."]}, "run_times": ["HSE06 single point, with a search for lower states, in our DFT code (64 atoms): 76 s on 8 vCPUs (AMD EPYC).", "HSE06 relaxation, with a search for lower states, in our DFT code, 10 runs (64 atoms): 37 to 811 s each on 8 vCPUs (AMD EPYC, Intel Xeon).", "HSE06 band edges of the host in our DFT code, 2 runs (4 atoms): 5 to 7 s each on 16 vCPUs (AMD EPYC, Intel Xeon).", "HSE06 relaxation of the host's own cell in our DFT code (4 atoms): 16 s on 8 vCPUs (Intel Xeon).", "DD-RSH-CAM single point, with a search for lower states, in our DFT code (64 atoms): 127 s on 8 vCPUs (AMD EPYC).", "DD-RSH-CAM relaxation, with a search for lower states, in our DFT code, 10 runs (64 atoms): 60 to 1,229 s each on 8 vCPUs (AMD EPYC, Intel Xeon).", "DD-RSH-CAM band edges of the host in our DFT code (4 atoms): 6 s on 16 vCPUs (AMD EPYC).", "DD-RSH-CAM relaxation of the host's own cell in our DFT code (4 atoms): 20 s on 8 vCPUs (Intel Xeon).", "HSE06 single point, with a search for lower states, in our DFT code (64 atoms): 14 s on one H200.", "DD-RSH-CAM single point, with a search for lower states, in our DFT code (64 atoms): 32 s on one H200.", "HSE06 single point of a reference in our DFT code, 2 runs (1 atoms): 12 to 36 s each on 8 vCPUs (AMD EPYC).", "r²SCAN single point, with a search for lower states, in our DFT code, 6 runs (64 atoms): 32 to 109 s each on 8 vCPUs (AMD EPYC, Intel Xeon).", "r²SCAN single point of a reference in our DFT code, 2 runs (1 atoms): 3 to 6 s each on 8 vCPUs (AMD EPYC, Intel Xeon).", "G₀W₀ of the host in our DFT code (4 atoms): 4 s on 16 vCPUs (AMD EPYC).", "G₀W₀ of a doped supercell in our DFT code (64 atoms): 44 s on 16 vCPUs (AMD EPYC)."]}